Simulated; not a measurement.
{"material": "amorphous SiO₂/largely crystalline HfO₂ with an oxide layer of 75% Zr and 25% Ga", "family": "dipole layers between amorphous silica and largely crystalline hafnia", "design": {"dopant": "Ga", "codopant": "Zr", "share": 75}, "added_cations_1e14_per_cm2": {"Ga": 1.81, "Zr": 5.44}, "method": "Learned potentials made this structure. NEP89 quenched the two films, and PET-MAD relaxed them, and then, with every mass set to 25 u, melted the middle of the stack at 5000 K, held it at 3200 K for 4.5 ps, cooled it to 1400 K in 9 ps and then to 100 K, and relaxed it. r²SCAN at 500 eV (PAW, Γ point, dipole correction) then relaxed it for up to 12 steps, towards 0.12 eV/Å. Atoms tagged 0 stayed where the potentials put them, and those tagged 2 moved as one body. The undoped stacks' and crystalline oxides' values were calculated beforehand in the DFT code, with the same PAW files. A threshold shift is the vacuum step of a blank, which is the same stack with a layer of HfO₂, less this stack's.", "check_against_measurements": "This method missed its check: for six elements, differences between mean shifts were 0.32 V off, where 0.25 was allowed and predicting no change gives 0.44. That supports a large change's direction, and not its size. The other quantities are unchecked. No measured shift was compared for Ga. No measured shift was compared for Zr.", "limits": "There is no silicon channel, gate metal or fixed charge, and the layer was put at the interface by hand. The potentials have no explicit long-range electrostatics. PET-MAD's energies favour large dipoles more than r²SCAN's do, so it probably exaggerates differences between layers. The slab's free faces can set its gap. The melt's height is fixed by an assumed volume for each oxide, which the added thickness mostly repeats.", "note": "This is one small glass. Its step scatters from glass to glass by 0.6 to 1.2 V, depending on the layer, so only the mean of many is a prediction. A state's shares are as the DFT code divides it among the atoms, and another division would give other shares.", "zero_of_the_shifts": "The blank only adds HfO₂ to HfO₂, which should shift nothing, yet its vacuum step lies 0.26 ± 0.05 V from that of the stack with no layer, for an unknown cause. So the zero of these shifts is unsure by about that much, and those from the blank were mostly more negative than the measured ones. This layer's mean shift is negative from the blank and positive from the stack with no layer, so the calculation doesn't show which way it moves a threshold.", "threshold_shift_of_all_cells_V": {"mean": -0.152, "standard_error": 0.068, "cells": 128, "mean_from_the_stack_with_no_layer": 0.113}, "r2SCAN": {"vacuum_step_hafnia_less_silica_eV": -0.241, "slab_gap_eV": 3.359, "highest_filled_state_shares": {"O": 0.95, "Si": 0.0, "Hf": 0.05, "Zr": 0.0, "Ga": 0.0}, "lowest_empty_state_shares": {"O": 0.54, "Si": 0.38, "Hf": 0.0, "Zr": 0.01, "Ga": 0.06}, "threshold_shift_V": -1.62, "largest_force_left_eV_per_angstrom": 0.098, "dopants": {"Ga": {"effective_coordination_number": 3.83, "oxygen_bond_angstrom": 1.852, "share_of_its_oxygens_on_Si": 0.88, "share_of_its_oxygens_on_Hf": 0.25}, "Zr": {"effective_coordination_number": 5.54, "oxygen_bond_angstrom": 2.093, "share_of_its_oxygens_on_Si": 0.32, "share_of_its_oxygens_on_Hf": 0.68}}, "Si_O_Si_bridges": 39, "oxygens_on_one_Si": 17, "O_O_bonds": 0}, "structure_from_the_learned_potentials": {"cell_angstrom": [10.5, 10.5, 29.0], "elements": "O O O O Si O Si O O O O O Si O O Si Si Si O Si Si O O O Si O Si O O Si O O O Si O O O O O Si Si O O Si O O O O O Si Si O O O O O O Si Si O Si O O O Si Si O O Si O O Si O Hf Hf O O O O O O O O O O O O Hf O O Hf Hf O O O Hf Hf O O Hf O Hf Hf O Hf Hf Hf Hf O O Hf O Hf O O O O O O O O O O Hf O O O O Hf Hf Hf Hf O O O O Hf O Hf O O Hf O O O Zr Zr O Zr Zr O O O O O O O Zr O Zr O O Ga O Ga O O", "tags": "01001111001000010100011011110001001000001110110010001011111100011010110121211222221112211222122211121112112111222212111121112122211212222221211111111111111111111111111", "positions_angstrom": [[7.958, 3.794, 7.647], [6.394, 8.538, 9.928], [5.118, 6.359, 5.347], [9.864, 5.05, 6.096], [2.876, 9.781, 9.536], [0.734, 2.924, 9.724], [4.508, 3.656, 10.457], [7.452, 3.724, 12.602], [9.252, 0.925, 7.799], [0.346, 1.408, 5.666], [0.245, 6.973, 13.631], [6.62, 9.999, 7.661], [1.799, 3.466, 8.61], [5.679, 4.941, 7.436], [5.818, 0.955, 5.488], [0.175, 8.213, 14.754], [1.825, 1.175, 6.343], [4.171, 9.097, 12.144], [1.164, 7.209, 6.554], [4.845, 2.131, 6.039], [5.746, 4.946, 5.803], [5.977, 3.655, 9.683], [6.955, 1.198, 13.21], [1.703, 10.051, 6.349], [0.896, 1.437, 10.404], [3.867, 9.878, 13.525], [1.288, 5.625, 13.563], [4.641, 7.568, 12.225], [5.318, 7.782, 7.677], [0.31, 5.913, 7.128], [3.46, 8.271, 6.002], [4.418, 2.417, 11.504], [8.858, 8.914, 8.828], [5.643, 9.071, 8.61], [3.016, 9.106, 11.001], [2.117, 8.838, 8.427], [7.311, 4.863, 5.339], [4.976, 3.59, 5.287], [1.847, 2.175, 7.631], [2.095, 8.552, 6.829], [9.345, 7.506, 9.375], [0.99, 9.57, 14.37], [7.604, 0.315, 10.099], [9.296, 1.217, 6.169], [5.453, 10.091, 11.677], [3.248, 3.714, 9.361], [4.357, 10.012, 8.928], [9.771, 6.56, 8.153], [9.359, 7.072, 10.863], [6.4, 3.652, 8.12], [5.002, 7.804, 6.077], [8.697, 2.614, 5.593], [2.393, 6.144, 12.466], [8.28, 0.032, 5.62], [10.171, 0.4, 10.097], [1.083, 1.562, 11.953], [4.52, 5.064, 11.312], [8.923, 0.077, 9.155], [6.917, 9.647, 11.038], [4.589, 5.662, 13.906], [6.719, 10.214, 6.024], [3.318, 1.574, 5.765], [5.481, 2.404, 7.549], [5.164, 3.01, 14.222], [1.294, 0.38, 15.32], [8.514, 4.124, 6.151], [2.178, 0.694, 9.726], [6.064, 8.851, 5.399], [7.907, 2.479, 13.492], [7.896, 9.023, 12.102], [1.253, 4.799, 7.861], [3.997, 6.088, 12.448], [6.28, 2.473, 21.889], [8.868, 9.515, 19.577], [7.744, 2.47, 23.282], [1.798, 1.677, 14.523], [10.101, 4.196, 19.999], [1.026, 5.973, 21.893], [1.027, 9.478, 21.889], [1.029, 2.476, 21.899], [9.002, 9.486, 21.692], [3.791, 7.727, 23.648], [9.904, 2.294, 18.186], [5.652, 4.629, 16.123], [7.61, 6.333, 13.563], [6.597, 4.219, 23.711], [3.754, 9.487, 21.693], [0.839, 0.786, 18.267], [7.702, 0.644, 19.547], [3.789, 4.225, 23.659], [5.167, 7.721, 22.183], [7.749, 5.97, 23.281], [7.534, 4.226, 19.835], [1.352, 7.726, 23.701], [9.005, 2.474, 21.7], [5.161, 0.723, 22.181], [9.166, 2.48, 16.237], [4.818, 0.784, 20.078], [2.017, 2.498, 18.01], [10.411, 0.726, 22.184], [2.414, 0.523, 19.472], [6.14, 4.427, 18.312], [3.77, 9.572, 19.632], [6.602, 7.721, 23.707], [3.43, 5.977, 19.55], [7.788, 9.51, 15.828], [7.749, 9.475, 23.278], [3.557, 2.466, 19.452], [10.219, 0.726, 20.072], [3.518, 7.616, 15.668], [2.499, 5.973, 23.278], [6.276, 9.472, 21.893], [2.498, 2.474, 23.286], [9.037, 4.225, 23.655], [2.449, 7.86, 19.339], [1.345, 0.723, 23.71], [4.88, 4.281, 19.965], [7.894, 8.985, 17.706], [10.161, 7.647, 20.034], [7.526, 0.923, 16.049], [9.036, 0.723, 23.656], [10.488, 9.434, 18.244], [6.089, 8.652, 15.696], [8.73, 5.977, 19.63], [6.594, 0.723, 23.707], [10.449, 0.784, 16.203], [3.787, 0.726, 23.655], [1.348, 4.227, 23.713], [10.414, 7.726, 22.179], [8.535, 2.416, 19.655], [0.784, 7.544, 18.181], [10.413, 4.223, 22.187], [7.608, 7.823, 19.899], [9.004, 5.976, 21.695], [9.041, 7.727, 23.649], [3.756, 5.971, 21.695], [2.498, 9.478, 23.277], [3.754, 2.478, 21.701], [5.161, 4.22, 22.186], [10.08, 5.951, 18.149], [6.278, 5.969, 21.896], [5.916, 2.361, 16.102], [4.947, 7.753, 20.048], [7.5, 3.002, 17.574], [4.832, 2.734, 17.833], [6.476, 4.839, 14.059], [3.663, 5.766, 16.018], [2.063, 5.319, 14.94], [4.18, 9.478, 15.874], [6.256, 7.79, 18.381], [2.192, 5.79, 17.724], [9.083, 8.57, 14.507], [0.535, 7.731, 16.208], [4.757, 6.125, 18.002], [0.505, 4.338, 13.054], [9.428, 2.077, 13.92], [7.59, 3.241, 15.005], [4.925, 1.357, 13.18], [7.322, 6.088, 18.057], [0.787, 4.175, 18.216], [2.315, 10.391, 16.518], [4.735, 9.29, 17.866], [8.673, 7.507, 12.746], [2.386, 4.249, 19.75], [0.672, 2.569, 13.369], [10.451, 3.897, 16.336], [4.899, 0.807, 15.354]]}, "structure_after_r2SCAN": {"cell_angstrom": [10.5, 10.5, 29.0], "elements": "O O O O Si O Si O O O O O Si O O Si Si Si O Si Si O O O Si O Si O O Si O O O Si O O O O O Si Si O O Si O O O O O Si Si O O O O O O Si Si O Si O O O Si Si O O Si O O Si O Hf Hf O O O O O O O O O O O O Hf O O Hf Hf O O O Hf Hf O O Hf O Hf Hf O Hf Hf Hf Hf O O Hf O Hf O O O O O O O O O O Hf O O O O Hf Hf Hf Hf O O O O Hf O Hf O O Hf O O O Zr Zr O Zr Zr O O O O O O O Zr O Zr O O Ga O Ga O O", "tags": "01001111001000010100011011110001001000001110110010001011111100011010110121211222221112211222122211121112112111222212111121112122211212222221211111111111111111111111111", "positions_angstrom": [[7.958, 3.794, 7.647], [6.405, 8.566, 9.923], [5.118, 6.359, 5.347], [9.864, 5.05, 6.096], [2.87, 9.795, 9.519], [0.717, 2.922, 9.697], [4.505, 3.707, 10.408], [7.493, 3.851, 12.439], [9.252, 0.925, 7.799], [0.346, 1.408, 5.666], [0.317, 7.087, 13.479], [6.62, 9.999, 7.661], [1.799, 3.466, 8.61], [5.679, 4.941, 7.436], [5.818, 0.955, 5.488], [0.273, 8.344, 14.578], [1.825, 1.175, 6.343], [4.184, 9.161, 12.092], [1.164, 7.209, 6.554], [4.845, 2.131, 6.039], [5.746, 4.946, 5.803], [5.988, 3.656, 9.673], [6.989, 1.313, 13.048], [1.703, 10.051, 6.349], [0.897, 1.437, 10.374], [3.866, 9.944, 13.457], [1.336, 5.733, 13.406], [4.701, 7.648, 12.117], [5.318, 7.782, 7.677], [0.31, 5.913, 7.128], [3.46, 8.271, 6.002], [4.362, 2.485, 11.448], [8.858, 8.914, 8.828], [5.643, 9.071, 8.61], [2.99, 9.153, 10.992], [2.117, 8.838, 8.427], [7.311, 4.863, 5.339], [4.976, 3.59, 5.287], [1.847, 2.175, 7.631], [2.095, 8.552, 6.829], [9.354, 7.512, 9.371], [1.05, 9.712, 14.16], [7.592, 0.367, 10.043], [9.296, 1.217, 6.169], [5.448, 10.166, 11.611], [3.252, 3.748, 9.313], [4.357, 10.012, 8.928], [9.771, 6.56, 8.153], [9.377, 7.098, 10.859], [6.4, 3.652, 8.12], [5.002, 7.804, 6.077], [8.697, 2.614, 5.593], [2.436, 6.261, 12.307], [8.28, 0.032, 5.62], [10.169, 0.396, 10.099], [1.141, 1.59, 11.906], [4.551, 5.15, 11.184], [8.926, 0.08, 9.15], [6.914, 9.714, 11.004], [4.619, 5.723, 13.762], [6.719, 10.214, 6.024], [3.318, 1.574, 5.765], [5.481, 2.404, 7.549], [5.229, 3.108, 14.078], [1.364, 0.497, 15.141], [8.514, 4.124, 6.151], [2.164, 0.704, 9.661], [6.064, 8.851, 5.399], [7.95, 2.593, 13.314], [7.914, 9.114, 12.052], [1.253, 4.799, 7.861], [4.037, 6.175, 12.319], [6.311, 2.601, 21.684], [8.892, 9.636, 19.373], [7.776, 2.599, 23.076], [1.893, 1.82, 14.402], [10.146, 4.323, 19.786], [1.058, 6.101, 21.687], [1.059, 9.606, 21.684], [1.061, 2.604, 21.693], [9.034, 9.614, 21.486], [3.822, 7.855, 23.443], [9.963, 2.428, 17.977], [5.718, 4.744, 15.954], [7.651, 6.46, 13.51], [6.628, 4.347, 23.506], [3.786, 9.616, 21.487], [0.876, 0.9, 18.072], [7.744, 0.771, 19.339], [3.821, 4.353, 23.453], [5.198, 7.85, 21.977], [7.781, 6.098, 23.075], [7.582, 4.348, 19.658], [1.384, 7.854, 23.496], [9.037, 2.602, 21.494], [5.192, 0.852, 21.976], [9.223, 2.604, 16.045], [4.854, 0.909, 19.864], [2.061, 2.607, 17.814], [10.442, 0.854, 21.978], [2.454, 0.623, 19.256], [6.201, 4.548, 18.149], [3.824, 9.696, 19.434], [6.634, 7.849, 23.502], [3.47, 6.088, 19.361], [7.847, 9.648, 15.64], [7.781, 9.603, 23.072], [3.592, 2.581, 19.256], [10.254, 0.857, 19.86], [3.631, 7.694, 15.5], [2.531, 6.101, 23.072], [6.308, 9.601, 21.687], [2.529, 2.603, 23.081], [9.068, 4.353, 23.45], [2.503, 7.986, 19.128], [1.377, 0.851, 23.505], [4.915, 4.408, 19.776], [7.885, 9.098, 17.508], [10.205, 7.773, 19.825], [7.584, 1.05, 15.869], [9.068, 0.851, 23.451], [10.501, 9.552, 18.028], [6.151, 8.874, 15.341], [8.795, 6.092, 19.427], [6.625, 0.852, 23.502], [10.506, 0.904, 15.997], [3.819, 0.854, 23.449], [1.38, 4.355, 23.508], [10.446, 7.854, 21.974], [8.586, 2.535, 19.454], [0.837, 7.678, 17.996], [10.445, 4.351, 21.982], [7.655, 7.938, 19.72], [9.035, 6.104, 21.49], [9.073, 7.855, 23.443], [3.788, 6.099, 21.49], [2.53, 9.606, 23.071], [3.786, 2.606, 21.495], [5.193, 4.348, 21.981], [10.142, 6.08, 17.934], [6.31, 6.097, 21.691], [5.969, 2.482, 15.956], [4.983, 7.872, 19.856], [7.552, 3.125, 17.394], [4.873, 2.875, 17.657], [6.528, 4.943, 13.916], [3.715, 5.845, 15.864], [2.107, 5.423, 14.775], [4.234, 9.576, 15.706], [6.301, 7.881, 18.229], [2.253, 5.901, 17.533], [9.174, 8.681, 14.37], [0.687, 7.876, 16.017], [4.814, 6.234, 17.822], [0.57, 4.446, 12.862], [9.477, 2.202, 13.739], [7.641, 3.351, 14.828], [4.944, 1.437, 13.103], [7.384, 6.199, 17.873], [0.831, 4.292, 18.005], [2.358, 10.479, 16.342], [4.814, 9.38, 17.673], [8.722, 7.608, 12.682], [2.418, 4.368, 19.547], [0.741, 2.694, 13.257], [10.504, 4.019, 16.107], [4.923, 0.94, 15.227]]}, "run_times": ["melt and quench of 2 cells with the learned potential PET-MAD, 64 runs (167 atoms): 3,161 to 8,061 s each on 4 vCPUs (AMD EPYC).", "r²SCAN relaxation, 128 runs (167 atoms): 102 to 1,540 s each on 16 vCPUs (AMD EPYC, Intel Xeon).", "HSE06 single point, 4 runs (167 atoms): 429 to 644 s each on 16 vCPUs (AMD EPYC)."]}